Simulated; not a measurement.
{"formula": "C14H8O3", "space_group": "P2_12_12", "property": "Bader charges", "method": {"name": "r²SCAN+rVV10, with Bader's analysis of the density", "program": "our DFT code", "known_error": "In our tests on over 100 crystals, our DFT code's and VASP's mean charges of an element differed by 0.01 e in the median, and by about 0.3 e at most, in perchlorates, where our DFT code's match a calculation with all the electrons."}, "notes": ["Sites are numbered by element in the order of the structure's list, and are given only where an element's atoms differ by 0.05 e or more.", "A Bader charge is not an oxidation state: in a salt it's usually smaller, and in an alloy it also counts how the atoms share the space.", "Our own script averages the atoms' charges, and gives any maximum of the density on a bond between two like atoms of a non-metal or metalloid to those atoms.", "The remaining notes are on the crystal's structure and ground state.", "In a crystal of molecules, the gap in r²SCAN+rVV10 was typically 35 to 45% narrower than by G₀W₀ in our tests."], "values": {"mean_charges_e": {"C": 0.21, "H": 0.08, "O": -1.19}, "charges_of_unlike_sites_e": {"C1": -0.02, "C2": -0.01, "C3": 1.57, "C4": -0.01, "C5": -0.03, "C6": -0.02, "C7": -0.02}, "mean_basin_volumes_Å3": {"C": 9.7, "H": 5.9, "O": 16.6}}, "structure": {"cell": {"a": 3.75, "b": 17.026, "c": 7.312}, "sites": [["C", "4c", 0.0386, 0.0919, 0.3821], ["C", "4c", 0.0637, 0.0409, 0.2311], ["C", "4c", 0.1025, 0.9297, 0.5627], ["C", "4c", 0.1427, 0.1706, 0.3668], ["C", "4c", 0.1849, 0.6492, 0.944], ["C", "4c", 0.2012, 0.0721, 0.0682], ["C", "4c", 0.2133, 0.6991, 0.794], ["H", "4c", 0.0716, 0.6696, 0.0716], ["H", "4c", 0.1165, 0.2081, 0.4856], ["H", "4c", 0.124, 0.7595, 0.8017], ["H", "4c", 0.2252, 0.0347, 0.9494], ["O", "2a", 0, 0, 0.6402], ["O", "4c", 0.2256, 0.3867, 0.3407]], "relaxed_in": "r²SCAN+rVV10", "starting_structure": "a measured one from the Crystallography Open Database"}, "ground_state": {"method": "r²SCAN+rVV10", "program": "our DFT code", "energy_above_hull_meV_per_atom": 233, "magnetic_order": "none"}, "run_times": {"this_property": ["Our DFT code, r²SCAN+rVV10 single point with Bader charges (50 atoms, 100 k-points): 39 s on 16 vCPUs (Intel Xeon)."]}}